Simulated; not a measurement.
{"formula": "C4H4O2", "space_group": "P-1", "property": "orbital make-up of the electronic states", "method": {"name": "r²SCAN+rVV10, with Löwdin's projections of the states", "program": "our DFT code", "known_error": "In our tests on 61 crystals, our DFT code and VASP agreed within 0.05 eV on a centre and 1 point on a share nine times in ten, but another choice of orbitals often changes a share by 10 to 60% of itself, and typically moves a centre by 0.1 eV, or by 0.3 for an early metal's d and 0.7 for a metal's p."}, "notes": ["Our DFT code projects the states on free atoms' orbitals, made orthogonal by Löwdin's method, and our own script averages over energy, so counts and shares are approximate.", "A shell's centre is the mean energy of the middle 80% of its filled states, over all its element's atoms, and its marks are the means around their 10% and 90% points. Its count includes its share of the bonds, so a formally empty shell has one too.", "What a shell has below the lowest energy that is counted, as in the 2s bands of N, O and F, is left out, so its count can be short.", "Energies are from the valence-band top, and states are counted down to −12 eV. A shell may have gaps between its marks, so its centre is a mean and needn't be a level. Weight in a distant band can pull a mark far out, and the centre too.", "The shares of the highest filled and the lowest empty state are means over any states that are degenerate with them. Those within 0.3 eV can differ, since a flatter band nearby can outweigh that state.", "The rest of the states lies in shells that aren't named, such as most elements' outer s, or in no orbital, as between the atoms.", "The remaining notes are on the crystal's structure and ground state.", "In a crystal of molecules, the gap in r²SCAN+rVV10 was typically 35 to 45% narrower than by G₀W₀ in our tests."], "caution": "The crystal's structure or ground state is in some doubt; see the notes after the results.", "values": {"filled_shells": {"C 2p": {"electrons_per_atom": 2.6, "centre_eV": -3.82, "lower_mark_eV": -8.5, "upper_mark_eV": -0.3}, "H 1s": {"electrons_per_atom": 0.6, "centre_eV": -4.8, "lower_mark_eV": -9.2, "upper_mark_eV": -1.5}, "O 2p": {"electrons_per_atom": 4.6, "centre_eV": -3.63, "lower_mark_eV": -7.9, "upper_mark_eV": -0.9}}, "shares_within_0.3_eV_of_the_valence_band_top_percent": {"C 2p": 68, "O 2p": 25, "H 1s": 6, "the rest": 1}, "shares_within_0.3_eV_of_the_conduction_band_bottom_percent": {"C 2p": 67, "O 2p": 24, "H 1s": 5, "the rest": 4}, "shares_of_the_highest_filled_state_percent": {"C 2p": 58, "O 2p": 37, "H 1s": 4, "the rest": 1}, "shares_of_the_lowest_empty_state_percent": {"C 2p": 67, "O 2p": 23, "H 1s": 5, "the rest": 4}}, "structure": {"cell": {"a": 4.863, "b": 6.68, "c": 6.885, "alpha": 112.47, "beta": 97.81, "gamma": 105.69}, "sites": [["C", "2i", 0.0938, 0.4402, 0.2383], ["C", "2i", 0.1912, 0.7428, 0.8568], ["C", "2i", 0.3324, 0.5948, 0.3151], ["C", "2i", 0.3831, 0.2277, 0.6017], ["H", "2i", 0.0427, 0.0943, 0.6833], ["H", "2i", 0.1796, 0.8966, 0.9857], ["H", "2i", 0.2756, 0.7885, 0.7346], ["H", "2i", 0.3508, 0.6871, 0.9312], ["O", "2i", 0.2478, 0.2186, 0.7525], ["O", "2i", 0.2754, 0.0955, 0.405]], "relaxed_in": "r²SCAN+rVV10", "starting_structure": "a measured one from the Crystallography Open Database"}, "ground_state": {"method": "r²SCAN+rVV10", "program": "our DFT code", "energy_above_hull_meV_per_atom": 358, "magnetic_order": "none"}, "notes_on_the_results": {"notes": ["The remaining notes are on the crystal's structure and ground state.", "Its volume ends 9% smaller than in the measured structure from which it began. The calculation leaves out thermal and zero-point expansion.", "Another structure of this formula, in space group P2_12_12_1, made of separate C₆H₆O₃ molecules, lies 154 meV per atom below the crystal."]}, "run_times": {"this_property": ["Our DFT code, r²SCAN+rVV10 single point with density of states (20 atoms, 120 k-points, 1,080-point k-mesh for the density of states): 32 s on 16 vCPUs (AMD EPYC)."]}}